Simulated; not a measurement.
{"formula": "Gd2B5", "space_group": "P2_1/c", "property": "Mössbauer parameters", "of": {"nucleus": "155Gd"}, "method": {"name": "r²SCAN", "program": "dft", "known_error": "In our tests its isomer shifts missed 17 measured ones by 0.02 mm/s on average, of a range of 0.7."}, "notes": ["The parameters are for atoms at rest. Velocities are for the γ ray of 86.5 keV. The coupling is eQVzz, for the ground level's tabulated quadrupole moment Q of +1270 mb (Stone, IAEA, INDC(NDS)-0833, 2021). A site's number counts its element's sites in the structure's order.", "The isomer shift is against a source in SmPd₃, from the density at the nucleus by a straight line that is fitted to the measured shifts of 17 sites. Thirteen of those sites are in closely related silicides, and none is in an oxide. In our tests on three metals, Vzz was 0.4 to 1.6 times the measured one.", "Spin–orbit coupling is left out, which can move the gradients at and beside Gd. In our tests it moved some heavy elements' by next to nothing, and Bi's in Bi₂Se₃ by over half.", "The gradients are those of the magnetic state, whose order, uneven filling of the orbitals or slight distortion can give a site a gradient or an asymmetry that the structure's symmetry forbids.", "Where the asymmetry is near 1, the signs and Vzz's axis say little.", "The remaining notes are on the crystal's structure and ground state.", "r²SCAN can choose the wrong magnetic order in a metal."], "structure": {"cell": {"a": 7.126, "b": 7.163, "c": 7.178, "beta": 102.23}, "sites": [["Gd", "4e", 0.2317, 0.191, 0.1301], ["Gd", "4e", 0.2399, 0.6844, 0.2569], ["B", "4e", 0.0775, 0.5069, 0.9298], ["B", "4e", 0.3157, 0.5016, 0.9623], ["B", "4e", 0.4971, 0.1728, 0.4603], ["B", "4e", 0.4972, 0.5386, 0.8266], ["B", "4e", 0.4996, 0.5901, 0.5902]], "relaxed_in": "r²SCAN", "starting_structure": "a measured one from the Crystallography Open Database"}, "values": {"sites": {"Gd1": {"isomer_shift_mm_per_s": 0.56, "quadrupole_coupling_mm_per_s": 5.71, "Vzz_1e21_V_per_m2": 13.0, "asymmetry": 0.9, "Vzz_axis": "at 85° to its shortest bond (to B)"}, "Gd2": {"isomer_shift_mm_per_s": 0.51, "quadrupole_coupling_mm_per_s": -6.82, "Vzz_1e21_V_per_m2": -15.5, "asymmetry": 0.93, "Vzz_axis": "towards a neighbouring B"}}, "mean_isomer_shift_mm_per_s": 0.54}, "ground_state": {"method": "r²SCAN", "program": "dft", "energy_above_hull_meV_per_atom": 0, "magnetic_order": "antiferromagnetic"}, "notes_on_the_results": {"notes": ["No hyperfine field is given, since in our tests at Eu and Gd its contact part was 3 to 8 times the whole measured field."]}, "run_times": {"this_property": ["r²SCAN single point with electric field gradients, 2 runs (28 atoms, spin-polarised): 2.3 min (150 k-points) and 3.2 min (280 k-points) on 16 vCPUs (AMD EPYC)."]}}